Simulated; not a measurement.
{"series": "V through sheets with one chalcogen vacancy in the upper face", "what_changes": "the sheet", "about": "These values are gathered from the members' own records, and the series may have further members that aren't given here. A pair of members is compared in the methods that have both. The methods disagree on it if two put it in opposite orders, each by more than any stated margin, and it's otherwise too close to tell if one is within that margin. Signs are counted likewise. A percentage is null where the mean size is within the margin. Agreement between methods doesn't show that they're right.", "quantities": [{"quantity": "the barrier for one neutral atom to pass through, from where it lands on the upper face (0 where it falls into the opening; a low one can hide a deep trap, as it leaves out the energy to get away), in eV", "methods_and_checks": ["Plane-wave PAW DFT in our DFT code, on a neutral, free-standing sheet. r²SCAN+rVV10 (in TaS₂ and NbS₂, rev-vdW-DF2) relaxed the minima and paths, which the learned potential PET-MAD-S 1.6 proposed, and the other functionals are single points at its structures. The barriers are unchecked, as we found no measured one for a metal's passage through a known opening. Against related measurements, mostly on supported sheets or bulk crystals, r²SCAN+rVV10 missed two of our marks. Taking a top under the free atom's energy plus 0.3 eV as passable, it gave 4 of 5 reported outcomes (3 of them inferred with DFT's help), but not the only one that was blocked, Au at bilayer silica. For K on graphene it gave a binding 46% (0.46 eV) stronger, and a height just over 7% lower, than those on graphite, against marks of 25% and 7%. It met our marks on 6 bond lengths in graphene's holes (1.2% off on average; 4 are EXAFS fits of N-doped carbon powders) and on adatoms' sites and magnetism (5 of 6 right, but not Co's site). The search can miss a lower path or minimum. A second one, with other random starts and twice the effort, moved 5 of 58 random cases' barriers by over 0.1 eV: one down by 0.4 eV (53%), and four up by 8 to 14%. Another learned potential led DFT to a barrier over 0.1 eV lower in 2 of 27 (by 4 to 5%), and to such a deeper minimum in 1 of 28 (by 7% of its binding). Cells about twice as large moved 10 barriers by 0.05 eV on average (1.5% of their mean, but 45% of the smallest), and their binding energies by up to 7%, though the cases that depend most on the k-mesh weren't among them. In 4 cases VASP, on the same structures, differed by up to 0.02 eV in the barrier (at most 8%) and up to 0.13 eV in the binding energy (29% of that one)."], "members": [{"member": "monolayer 1H-MoSe₂", "note": "On the way from below the atom meets a trap, out of which it has to climb about 1.8 eV in r²SCAN+rVV10, more than the barrier from that side.", "r²SCAN+rVV10": 2.63, "HSE06+rVV10": 2.93, "rev-vdW-DF2": 2.25, "RPBE": 2.49}, {"member": "monolayer 1H-MoS₂", "r²SCAN+rVV10": 3.45, "HSE06+rVV10": 3.72, "rev-vdW-DF2": 3.1, "RPBE": 3.4}, {"member": "monolayer 1H-MoTe₂", "note": "From above the atom can stop at a height of 1.8 Å, but a way that never rises more than 0.1 eV above that leads on to a minimum that is 0.14 eV lower, in r²SCAN+rVV10 on the coarser k-mesh. So that minimum is taken as the landing. On the way from below the atom meets a trap, out of which it has to climb about 0.8 eV in r²SCAN+rVV10, more than the barrier from that side. A negative barrier means that those single points put the top's structure under the landing's, so that they show no barrier at that structure. In r²SCAN+rVV10 the cell's moment is 1 μB at the upper landing and 3 at the top, so the barrier assumes that the spin changes freely on the way. The top is a crossing of two electronic states, and not a smooth saddle. Other functionals would put that crossing elsewhere, so their single points there are probably too low.", "r²SCAN+rVV10": 2.55, "HSE06+rVV10": 2.07, "rev-vdW-DF2": 3.18, "RPBE": 2.85}, {"member": "monolayer 1H-NbS₂", "rev-vdW-DF2": 1.32, "r²SCAN+rVV10": 1.77, "RPBE": 1.24}, {"member": "monolayer 1H-TaS₂", "rev-vdW-DF2": 1.95, "r²SCAN+rVV10": 2.26, "RPBE": 1.96}, {"member": "monolayer 1H-WSe₂", "note": "On the way from below the atom meets a trap, out of which it has to climb about 1.7 eV in r²SCAN+rVV10, more than the barrier from that side.", "r²SCAN+rVV10": 2.97, "HSE06+rVV10": 3.3, "rev-vdW-DF2": 2.66, "RPBE": 2.89}, {"member": "monolayer 1H-WS₂", "note": "On the way from below the atom meets a trap, out of which it has to climb about 2.9 eV in r²SCAN+rVV10, more than the barrier from that side.", "r²SCAN+rVV10": 4.37, "HSE06+rVV10": 4.69, "rev-vdW-DF2": 4.04, "RPBE": 4.41}, {"member": "monolayer 1T-HfSe₂", "note": "The finer k-mesh moved r²SCAN+rVV10's barrier from 1.63 to 1.91 eV, so it probably depends on the cell's size too. On that mesh the guest leaves a band partly filled, which at this coverage costs an energy that a lone atom wouldn't pay.", "r²SCAN+rVV10": 1.91, "HSE06+rVV10": 2.1, "rev-vdW-DF2": 1.25, "RPBE": 1.48}, {"member": "monolayer 1T-HfS₂", "note": "In r²SCAN+rVV10 the cell's moment is 1 μB at the upper landing and 5 at the top, so the barrier assumes that the spin changes freely on the way.", "r²SCAN+rVV10": 1.94, "HSE06+rVV10": 2.19, "rev-vdW-DF2": 1.88, "RPBE": 2.19}, {"member": "monolayer 1T-PtSe₂", "r²SCAN+rVV10": 2.54, "HSE06+rVV10": 2.34, "rev-vdW-DF2": 2.43, "RPBE": 2.27}, {"member": "monolayer 1T-PtS₂", "note": "A trap lies on the path, out of which the atom has to climb about 2.1 eV in r²SCAN+rVV10, more than the barrier from above. On the way from below the atom meets a trap, out of which it has to climb about 2.9 eV in r²SCAN+rVV10, more than the barrier from that side.", "r²SCAN+rVV10": 1.51, "HSE06+rVV10": 1.7, "rev-vdW-DF2": 1.3, "RPBE": 1.35}, {"member": "monolayer 1T-SnS₂", "note": "A trap lies on the path, out of which the atom has to climb about 2.0 eV in r²SCAN+rVV10, more than the barrier from above. On the way from below the atom meets a trap, out of which it has to climb about 2.8 eV in r²SCAN+rVV10, more than the barrier from that side. In r²SCAN+rVV10 the cell's moment is 1 μB at the upper landing and 3 at the top, so the barrier assumes that the spin changes freely on the way.", "r²SCAN+rVV10": 0.79, "HSE06+rVV10": 0.44, "rev-vdW-DF2": 1.18, "RPBE": 1.11}, {"member": "monolayer 1T-TiS₂", "note": "A trap lies on the path, out of which the atom has to climb about 1.4 eV in r²SCAN+rVV10, more than the barrier from above. In r²SCAN+rVV10 the cell's moment is 1 μB at the upper landing and 3 at the top, so the barrier assumes that the spin changes freely on the way.", "r²SCAN+rVV10": 1.04, "HSE06+rVV10": 1.33, "rev-vdW-DF2": 0.42, "RPBE": 0.64}, {"member": "monolayer 1T-ZrS₂", "note": "In r²SCAN+rVV10 the cell's moment is 1 μB at the upper landing and 3 at the top, so the barrier assumes that the spin changes freely on the way.", "r²SCAN+rVV10": 1.88, "HSE06+rVV10": 1.77, "rev-vdW-DF2": 1.38, "RPBE": 1.53}, {"member": "monolayer GaS", "note": "A trap lies on the path, out of which the atom has to climb about 1.9 eV in r²SCAN+rVV10, more than the barrier from above. On the way from below the atom meets a trap, out of which it has to climb about 2.5 eV in r²SCAN+rVV10, more than the barrier from that side.", "r²SCAN+rVV10": 1.77, "HSE06+rVV10": 1.87, "rev-vdW-DF2": 1.4, "RPBE": 1.56}, {"member": "monolayer GaSe", "note": "A trap lies on the path, out of which the atom has to climb about 1.9 eV in r²SCAN+rVV10, more than the barrier from above. On the way from below the atom meets a trap, out of which it has to climb about 2.5 eV in r²SCAN+rVV10, more than the barrier from that side. In r²SCAN+rVV10 the cell's moment is 3 μB at the upper landing and 1 at the top, so the barrier assumes that the spin changes freely on the way. In r²SCAN+rVV10 the opening holds the atom 3.3 eV more tightly than the perfect sheet does, so getting away costs more than passing.", "HSE06+rVV10": 1.96, "rev-vdW-DF2": 1.03, "RPBE": 1.16}, {"member": "monolayer InSe", "note": "A trap lies on the path, out of which the atom has to climb about 0.9 eV in r²SCAN+rVV10, more than the barrier from above. On the way from below the atom meets a trap, out of which it has to climb about 0.8 eV in r²SCAN+rVV10, more than the barrier from that side. In r²SCAN+rVV10 the opening holds the atom 2.4 eV more tightly than the perfect sheet does, so getting away costs more than passing.", "r²SCAN+rVV10": 0.69, "HSE06+rVV10": 0.76, "rev-vdW-DF2": 0.37, "RPBE": 0.5}]}, {"quantity": "the atom's binding energy in the deepest minimum that was found at the opening with the sheet's atoms in their places, from the free atom (positive where it binds), in eV", "methods_and_checks": ["Plane-wave PAW DFT in our DFT code, on a neutral, free-standing sheet. r²SCAN+rVV10 (in TaS₂ and NbS₂, rev-vdW-DF2) relaxed the minima and paths, which the learned potential PET-MAD-S 1.6 proposed, and the other functionals are single points at its structures. The barriers are unchecked, as we found no measured one for a metal's passage through a known opening. Against related measurements, mostly on supported sheets or bulk crystals, r²SCAN+rVV10 missed two of our marks. Taking a top under the free atom's energy plus 0.3 eV as passable, it gave 4 of 5 reported outcomes (3 of them inferred with DFT's help), but not the only one that was blocked, Au at bilayer silica. For K on graphene it gave a binding 46% (0.46 eV) stronger, and a height just over 7% lower, than those on graphite, against marks of 25% and 7%. It met our marks on 6 bond lengths in graphene's holes (1.2% off on average; 4 are EXAFS fits of N-doped carbon powders) and on adatoms' sites and magnetism (5 of 6 right, but not Co's site). The search can miss a lower path or minimum. A second one, with other random starts and twice the effort, moved 5 of 58 random cases' barriers by over 0.1 eV: one down by 0.4 eV (53%), and four up by 8 to 14%. Another learned potential led DFT to a barrier over 0.1 eV lower in 2 of 27 (by 4 to 5%), and to such a deeper minimum in 1 of 28 (by 7% of its binding). Cells about twice as large moved 10 barriers by 0.05 eV on average (1.5% of their mean, but 45% of the smallest), and their binding energies by up to 7%, though the cases that depend most on the k-mesh weren't among them. In 4 cases VASP, on the same structures, differed by up to 0.02 eV in the barrier (at most 8%) and up to 0.13 eV in the binding energy (29% of that one)."], "members": [{"member": "monolayer 1H-MoSe₂", "r²SCAN+rVV10": 4.13, "HSE06+rVV10": 4.08, "rev-vdW-DF2": 4.33, "RPBE": 3.61}, {"member": "monolayer 1H-MoS₂", "r²SCAN+rVV10": 4.15, "HSE06+rVV10": 4.08, "rev-vdW-DF2": 4.34, "RPBE": 3.63}, {"member": "monolayer 1H-MoTe₂", "note": "The top is a crossing of two electronic states, and not a smooth saddle. Other functionals would put that crossing elsewhere, so their single points there are probably too low.", "r²SCAN+rVV10": 4.49, "HSE06+rVV10": 4.4, "rev-vdW-DF2": 4.75, "RPBE": 4.0}, {"member": "monolayer 1H-NbS₂", "rev-vdW-DF2": 5.27, "r²SCAN+rVV10": 4.73, "RPBE": 4.55}, {"member": "monolayer 1H-TaS₂", "note": "In rev-vdW-DF2 a minimum with an atom of the sheet out of its place lies 0.05 eV deeper. In rev-vdW-DF2 a minimum away from the opening lies 0.2 eV deeper.", "rev-vdW-DF2": 4.79, "r²SCAN+rVV10": 4.27, "RPBE": 4.03}, {"member": "monolayer 1H-WSe₂", "r²SCAN+rVV10": 3.91, "HSE06+rVV10": 3.7, "rev-vdW-DF2": 4.16, "RPBE": 3.42}, {"member": "monolayer 1H-WS₂", "r²SCAN+rVV10": 3.84, "HSE06+rVV10": 3.64, "rev-vdW-DF2": 4.09, "RPBE": 3.34}, {"member": "monolayer 1T-HfSe₂", "note": "The finer k-mesh moved r²SCAN+rVV10's barrier from 1.63 to 1.91 eV, so it probably depends on the cell's size too. On that mesh the guest leaves a band partly filled, which at this coverage costs an energy that a lone atom wouldn't pay.", "r²SCAN+rVV10": 3.35, "HSE06+rVV10": 2.95, "rev-vdW-DF2": 3.92, "RPBE": 3.27}, {"member": "monolayer 1T-HfS₂", "r²SCAN+rVV10": 3.68, "HSE06+rVV10": 3.29, "rev-vdW-DF2": 4.27, "RPBE": 3.58}, {"member": "monolayer 1T-PtSe₂", "note": "In r²SCAN+rVV10 a minimum with an atom of the sheet out of its place lies 0.74 eV deeper.", "r²SCAN+rVV10": 5.09, "HSE06+rVV10": 4.68, "rev-vdW-DF2": 5.13, "RPBE": 4.28}, {"member": "monolayer 1T-PtS₂", "note": "In r²SCAN+rVV10 a minimum with an atom of the sheet out of its place lies 1.34 eV deeper.", "r²SCAN+rVV10": 4.76, "HSE06+rVV10": 4.4, "rev-vdW-DF2": 4.81, "RPBE": 3.94}, {"member": "monolayer 1T-SnS₂", "note": "In r²SCAN+rVV10 a minimum with an atom of the sheet out of its place lies 0.25 eV deeper.", "r²SCAN+rVV10": 6.21, "HSE06+rVV10": 5.45, "rev-vdW-DF2": 6.96, "RPBE": 6.12}, {"member": "monolayer 1T-TiS₂", "note": "In r²SCAN+rVV10 a minimum with an atom of the sheet out of its place lies 0.17 eV deeper.", "r²SCAN+rVV10": 4.34, "HSE06+rVV10": 4.1, "rev-vdW-DF2": 4.39, "RPBE": 3.89}, {"member": "monolayer 1T-ZrS₂", "r²SCAN+rVV10": 3.97, "HSE06+rVV10": 3.55, "rev-vdW-DF2": 4.55, "RPBE": 3.84}, {"member": "monolayer GaS", "r²SCAN+rVV10": 4.03, "HSE06+rVV10": 3.53, "rev-vdW-DF2": 4.43, "RPBE": 3.73}, {"member": "monolayer GaSe", "r²SCAN+rVV10": 4.34, "HSE06+rVV10": 3.82, "rev-vdW-DF2": 4.71, "RPBE": 4.03}, {"member": "monolayer InSe", "r²SCAN+rVV10": 3.9, "HSE06+rVV10": 3.61, "rev-vdW-DF2": 4.1, "RPBE": 3.48}], "agreement": {"margin": 0.1, "all methods": {"on_each_member's_sign": {"agree": 17, "disagree": 0}, "on_each_pair's_order": {"agree": 97, "disagree": 14, "too_close_to_tell": 25}}, "rev-vdW-DF2 against r²SCAN+rVV10": {"on_each_member's_sign": {"agree": 17, "disagree": 0}, "on_each_pair's_order": {"agree": 106, "disagree": 7, "too_close_to_tell": 23}, "mean_difference": 0.342, "mean_absolute_difference_as_percent_of_the_mean_size": 7.9, "mean_absolute_difference_in_changes_between_members_as_percent_of_their_mean_size": 37.1}, "RPBE against r²SCAN+rVV10": {"on_each_member's_sign": {"agree": 17, "disagree": 0}, "on_each_pair's_order": {"agree": 106, "disagree": 5, "too_close_to_tell": 25}, "mean_difference": -0.379, "mean_absolute_difference_as_percent_of_the_mean_size": 8.8, "mean_absolute_difference_in_changes_between_members_as_percent_of_their_mean_size": 38.6}, "HSE06+rVV10 against r²SCAN+rVV10": {"on_each_member's_sign": {"agree": 15, "disagree": 0}, "on_each_pair's_order": {"agree": 87, "disagree": 4, "too_close_to_tell": 14}, "mean_difference": -0.327, "mean_absolute_difference_as_percent_of_the_mean_size": 7.6, "mean_absolute_difference_in_changes_between_members_as_percent_of_their_mean_size": 30.9}}}]}